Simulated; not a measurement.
{"material": "amorphous Hf₀.₇Ta₀.₃O₂.₁₅ on monolayer MoS₂", "family": "amorphous insulators on monolayer channels", "design": {"channel": "MoS2", "host": "Hf", "guest": "Ta", "share": 0.3, "nitrogen": 0}, "what": "one periodic stack of amorphous Hf₀.₇Ta₀.₃O₂.₁₅ and monolayer MoS₂, with two interfaces", "formula": "Hf24Mo12Ta10H8O77S24", "method": "A stack is periodic, with one perfect trigonal prismatic sheet of 12 formula units between the two faces of a film of the insulator. The film was melted and quenched alone by the learned potential PET-MAD, with every mass set to 25 u, and four hydrogens on each face, which extra anions balance (two H₂O in an oxide). Restraints kept it within 21 Å, the anions apart, and each hydrogen on an anion near its face. That potential, with D3's dispersion, laid the sheet on the film and set the stack's height. Then r²SCAN+rVV10 relaxed its atoms for up to about eight steps at Γ, and r²SCAN at one other k-point lined up the sheet and the film's middle by the potentials at their atoms. The insulator's edges are medians over 6 cells of the glass alone, which PET-MAD quenched and r²SCAN relaxed. They are from PBE0 with 1/ε∞ of exact exchange, in one snapshot of PET-MAD's zero-point and 300 K vibrations. The sheet is cut from the 2H crystal, as r²SCAN+rVV10 relaxes that. Its edges are the free sheet's in HSE06, each moved as spin–orbit coupling moves r²SCAN's. The code is our DFT code, but for the crystal, the spin–orbit shifts and the glass's ε∞, which are VASP's.", "check_against_measurements": {"summary": "This method failed its check, against 20 barriers for holes by photoemission on MoS₂ and WS₂ of one or more layers. A change of insulator was 1.31 eV off (root mean square), where 0.5 was allowed and predicting no change gives 1.28. The values were 1.0 eV off, and the worst, one each of TiO₂ and ZnO, 2.5 eV. Three changes of channel on silica were 0.95 eV off, against 0.57. Six conduction edges by internal photoemission were from 0.4 eV too low to 1.4 eV too high. These figures are from before hydrogen was tethered to the anions in the melt. The channel's gap, which the barrier for electrons subtracts, is unchecked, as are the density, the permittivity and the bonds.", "properties": {}}, "caveats": ["The barriers rest on the dipoles of the film's faces, which the potential and the assumed amount of hydrogen set, and the standard errors leave that out. The potential feels no long-range field, and nothing keeps a film unpolarised. So a stack's barriers are for the film's middle, between faces whose own can differ by 2 eV. An insulator that is grown on a sheet may meet it quite differently, and its screening of the sheet's gap isn't included.", "A stack has a gap if r²SCAN gives it over 0.3 eV at its one k-point. The others are averaged in, and the mean is unsound if they are the majority.", "By our own rule, a cell is partly crystallised if its cations' strongest Bragg peak is over half a perfect crystal's. Glassy ones have 0.15 to 0.4 of it, and some lie between.", "The hybrid's gaps of these glasses can miss those of real films by about 2 eV either way. Silica's is 9.9 eV against a measured 8.9 (Afanas'ev and Stesmans, 2000).", "The quick quench leaves defects in some films, such as molecules of water, or silicon with under four anions."], "against_photoemission": "This very pair wasn't compared. In the check's HfO₂ on multilayer MoS₂, the barrier for holes is 0.19 eV above the median of 2 series of measurements (whose values span 0.2 eV). This design may miss by another amount.", "this_stack": {"electron_barrier_ev": 2.291, "hole_barrier_ev": 1.385, "r2scan_gap_at_one_k_point_ev": 2.129}, "mean_of_all_stacks": {"electron_barrier_ev": 1.835, "hole_barrier_ev": 1.841, "percent_with_a_gap": 100.0}, "partly_crystallised": false, "strongest_bragg_peak_of_the_cations": 0.326, "closest_pair_across_without_hydrogen": {"atoms": "S–O", "angstrom": 2.76}, "hydrogens_on_no_anion": 0, "oxygens_with_two_or_more_hydrogens": 0, "quench_ps": 14.7, "structure_from_learned_potential": {"lattice_angstrom": [[11.0, 0.0, 0.0], [-5.5, 9.526, 0.0], [0.0, 0.0, 25.441]], "sites_fractional": [["Mo", 0.1776, 0.6586, 0.052], ["S", 0.8427, 0.3247, 0.9913], ["S", 0.8425, 0.3252, 0.1135], ["Mo", 0.3428, 0.9921, 0.0522], ["S", 0.0095, 0.6592, 0.9916], ["S", 0.011, 0.6581, 0.1124], ["Mo", 0.176, 0.1591, 0.0527], ["S", 0.8421, 0.8229, 0.9941], ["S", 0.8427, 0.825, 0.1148], ["Mo", 0.342, 0.4915, 0.0526], ["S", 0.0086, 0.1578, 0.9919], ["S", 0.01, 0.16, 0.1141], ["Mo", 0.5088, 0.8255, 0.0529], ["S", 0.1761, 0.4912, 0.9913], ["S", 0.176, 0.4925, 0.1134], ["Mo", 0.5085, 0.3247, 0.0524], ["S", 0.1752, 0.9922, 0.9916], ["S", 0.1776, 0.9935, 0.1138], ["Mo", 0.6744, 0.6568, 0.0539], ["S", 0.3419, 0.325, 0.9914], ["S", 0.3425, 0.3256, 0.1137], ["Mo", 0.8423, 0.9922, 0.0536], ["S", 0.5098, 0.6588, 0.992], ["S", 0.5073, 0.6583, 0.1143], ["Mo", 0.6756, 0.1585, 0.0526], ["S", 0.3437, 0.826, 0.9911], ["S", 0.3422, 0.8261, 0.1134], ["Mo", 0.8418, 0.4907, 0.0524], ["S", 0.5096, 0.1588, 0.9912], ["S", 0.5087, 0.1586, 0.1134], ["Mo", 0.0106, 0.8259, 0.0533], ["S", 0.6752, 0.4923, 0.9917], ["S", 0.6752, 0.49, 0.1141], ["Mo", 0.0094, 0.3254, 0.0526], ["S", 0.6763, 0.9915, 0.9922], ["S", 0.6751, 0.9926, 0.1141], ["Hf", 0.4626, 0.0447, 0.5118], ["Hf", 0.4108, 0.1775, 0.3868], ["Ta", 0.078, 0.0608, 0.3655], ["Hf", 0.6674, 0.5675, 0.6349], ["O", 0.1249, 0.7475, 0.3122], ["Hf", 0.0972, 0.8226, 0.4519], ["O", 0.2374, 0.8034, 0.8017], ["O", 0.5252, 0.6345, 0.6211], ["O", 0.805, 0.6804, 0.3172], ["Ta", 0.9283, 0.2085, 0.7112], ["O", 0.9946, 0.7343, 0.5843], ["O", 0.533, 0.8085, 0.8535], ["O", 0.8381, 0.9417, 0.8962], ["O", 0.2573, 0.406, 0.6263], ["Ta", 0.6181, 0.8812, 0.4372], ["O", 0.2009, 0.1042, 0.6201], ["O", 0.9381, 0.4745, 0.5754], ["O", 0.0299, 0.5967, 0.725], ["Hf", 0.4774, 0.5008, 0.4567], ["O", 0.3988, 0.0202, 0.3307], ["O", 0.1937, 0.832, 0.6466], ["O", 0.8808, 0.7134, 0.4736], ["O", 0.3428, 0.5558, 0.431], ["O", 0.9103, 0.1905, 0.5519], ["O", 0.786, 0.0211, 0.6727], ["O", 0.3009, 0.2637, 0.745], ["O", 0.8423, 0.1191, 0.7799], ["O", 0.49, 0.8705, 0.4995], ["O", 0.46, 0.4805, 0.5343], ["O", 0.9165, 0.6006, 0.3893], ["O", 0.9497, 0.0429, 0.3129], ["O", 0.2858, 0.5928, 0.5403], ["Hf", 0.5065, 0.7263, 0.55], ["O", 0.0162, 0.0879, 0.7095], ["O", 0.179, 0.2794, 0.5383], ["O", 0.3637, 0.6995, 0.2993], ["O", 0.5841, 0.2945, 0.7606], ["O", 0.5517, 0.0275, 0.7891], ["O", 0.4987, 0.8841, 0.3877], ["O", 0.2519, 0.1655, 0.3362], ["O", 0.3626, 0.3, 0.4351], ["O", 0.2552, 0.8912, 0.5089], ["O", 0.7347, 0.1193, 0.8692], ["O", 0.0695, 0.9635, 0.5116], ["Hf", 0.2046, 0.0934, 0.6975], ["O", 0.3847, 0.7893, 0.7083], ["O", 0.6473, 0.8359, 0.7641], ["O", 0.2148, 0.7389, 0.4153], ["O", 0.3775, 0.4, 0.8299], ["O", 0.0995, 0.9076, 0.73], ["O", 0.9223, 0.6082, 0.2291], ["O", 0.0006, 0.869, 0.3871], ["Hf", 0.8333, 0.2493, 0.4862], ["Hf", 0.617, 0.2707, 0.6841], ["Hf", 0.3143, 0.8075, 0.3459], ["O", 0.7932, 0.731, 0.6795], ["O", 0.3503, 0.1726, 0.5299], ["Hf", 0.8214, 0.8894, 0.7219], ["Hf", 0.7962, 0.7068, 0.3963], ["O", 0.5806, 0.2614, 0.8565], ["O", 0.4238, 0.7965, 0.6117], ["O", 0.3961, 0.0851, 0.696], ["O", 0.8384, 0.2875, 0.4073], ["O", 0.783, 0.4127, 0.4793], ["O", 0.9828, 0.6838, 0.8278], ["Ta", 0.9335, 0.621, 0.3023], ["O", 0.6656, 0.1498, 0.5443], ["Hf", 0.3494, 0.6134, 0.6569], ["O", 0.9435, 0.2721, 0.6404], ["O", 0.3868, 0.0138, 0.5896], ["Hf", 0.4151, 0.2459, 0.8098], ["Ta", 0.0605, 0.5858, 0.7945], ["Hf", 0.1875, 0.157, 0.4815], ["O", 0.1495, 0.5562, 0.6361], ["Hf", 0.4275, 0.8276, 0.7862], ["Hf", 0.7194, 0.2278, 0.8016], ["O", 0.0612, 0.1562, 0.4219], ["O", 0.5089, 0.3561, 0.6414], ["O", 0.0606, 0.6456, 0.4943], ["O", 0.5962, 0.2996, 0.3545], ["O", 0.5153, 0.1406, 0.4448], ["O", 0.608, 0.1001, 0.6457], ["O", 0.6427, 0.5137, 0.416], ["O", 0.9039, 0.9017, 0.7975], ["Hf", 0.0875, 0.8865, 0.8048], ["Hf", 0.3508, 0.3144, 0.5835], ["O", 0.2384, 0.5684, 0.8031], ["Ta", 0.2845, 0.4341, 0.773], ["O", 0.7793, 0.4714, 0.6613], ["O", 0.1039, 0.3509, 0.7395], ["O", 0.9153, 0.407, 0.8149], ["Hf", 0.0889, 0.3891, 0.5764], ["Hf", 0.002, 0.6083, 0.6432], ["O", 0.4087, 0.5552, 0.7251], ["O", 0.7187, 0.8334, 0.3885], ["Hf", 0.1706, 0.9316, 0.5734], ["O", 0.0459, 0.3975, 0.4915], ["O", 0.2506, 0.0686, 0.8288], ["Ta", 0.3933, 0.9307, 0.654], ["O", 0.7581, 0.0541, 0.4578], ["O", 0.7835, 0.2648, 0.7222], ["O", 0.6005, 0.7192, 0.4803], ["O", 0.2262, 0.0292, 0.4245], ["Hf", 0.2031, 0.5858, 0.47], ["O", 0.7258, 0.571, 0.5635], ["Ta", 0.7696, 0.4021, 0.3889], ["Ta", 0.7567, 0.0881, 0.6007], ["O", 0.6891, 0.9116, 0.5751], ["Hf", 0.7489, 0.9509, 0.8311], ["Ta", 0.8759, 0.5755, 0.5244], ["O", 0.8509, 0.4287, 0.3184], ["H", 0.8493, 0.9899, 0.3169], ["H", 0.4947, 0.0642, 0.3185], ["H", 0.9701, 0.6336, 0.1959], ["H", 0.4414, 0.6836, 0.302], ["H", 0.5725, 0.2275, 0.8921], ["H", 0.5036, 0.8065, 0.8893], ["H", 0.8764, 0.8822, 0.9035], ["H", 0.8025, 0.1661, 0.8968]]}, "structure_after_r2scan": {"lattice_angstrom": [[11.0, 0.0, 0.0], [-5.5, 9.526, 0.0], [0.0, 0.0, 25.441]], "sites_fractional": [["Mo", 0.2157, 0.6287, 0.0459], ["S", 0.8815, 0.2956, 0.9851], ["S", 0.883, 0.2964, 0.1077], ["Mo", 0.3818, 0.9624, 0.0459], ["S", 0.0487, 0.6292, 0.9848], ["S", 0.0496, 0.6286, 0.1076], ["Mo", 0.2153, 0.129, 0.0457], ["S", 0.8837, 0.7959, 0.986], ["S", 0.8823, 0.7958, 0.1081], ["Mo", 0.3824, 0.4627, 0.0456], ["S", 0.0476, 0.128, 0.9845], ["S", 0.0495, 0.1297, 0.1075], ["Mo", 0.5493, 0.7963, 0.0463], ["S", 0.2154, 0.4622, 0.9843], ["S", 0.216, 0.4623, 0.1072], ["Mo", 0.5488, 0.2964, 0.046], ["S", 0.2148, 0.9617, 0.9846], ["S", 0.2162, 0.9634, 0.1076], ["Mo", 0.7157, 0.6292, 0.0464], ["S", 0.3822, 0.2957, 0.9842], ["S", 0.3818, 0.2961, 0.1071], ["Mo", 0.882, 0.9626, 0.0466], ["S", 0.55, 0.6303, 0.9845], ["S", 0.5484, 0.6288, 0.1074], ["Mo", 0.7151, 0.1293, 0.0469], ["S", 0.3827, 0.7957, 0.9845], ["S", 0.3819, 0.7957, 0.1073], ["Mo", 0.8819, 0.4627, 0.0463], ["S", 0.549, 0.1293, 0.985], ["S", 0.5476, 0.1293, 0.1077], ["Mo", 0.0495, 0.7958, 0.0467], ["S", 0.7159, 0.4632, 0.9847], ["S", 0.7152, 0.4623, 0.1077], ["Mo", 0.0491, 0.2957, 0.0459], ["S", 0.7158, 0.9643, 0.9859], ["S", 0.7152, 0.9624, 0.1082], ["Hf", 0.4522, 0.0579, 0.5144], ["Hf", 0.4001, 0.1907, 0.3891], ["Ta", 0.0681, 0.0743, 0.3682], ["Hf", 0.6567, 0.5784, 0.6369], ["O", 0.1145, 0.7549, 0.3137], ["Hf", 0.0868, 0.8364, 0.4541], ["O", 0.2214, 0.8123, 0.8039], ["O", 0.5136, 0.644, 0.6233], ["O", 0.7965, 0.6928, 0.3173], ["Ta", 0.9166, 0.2175, 0.7135], ["O", 0.9849, 0.7455, 0.5857], ["O", 0.5134, 0.8088, 0.8521], ["O", 0.7814, 0.8729, 0.895], ["O", 0.2463, 0.4175, 0.6287], ["Ta", 0.6082, 0.8945, 0.4402], ["O", 0.1918, 0.1162, 0.6226], ["O", 0.9261, 0.4863, 0.5769], ["O", 0.014, 0.6053, 0.7277], ["Hf", 0.4678, 0.514, 0.4587], ["O", 0.3837, 0.0287, 0.3337], ["O", 0.1837, 0.8442, 0.6488], ["O", 0.8695, 0.7252, 0.4743], ["O", 0.3321, 0.5688, 0.434], ["O", 0.9004, 0.2044, 0.5539], ["O", 0.7793, 0.0326, 0.6739], ["O", 0.2938, 0.2778, 0.7473], ["O", 0.8287, 0.1252, 0.7812], ["O", 0.4782, 0.8819, 0.502], ["O", 0.4482, 0.4903, 0.536], ["O", 0.9046, 0.6113, 0.3898], ["O", 0.9383, 0.0589, 0.3165], ["O", 0.275, 0.6056, 0.5438], ["Hf", 0.4962, 0.7382, 0.5527], ["O", 0.0095, 0.1012, 0.7109], ["O", 0.167, 0.2897, 0.5411], ["O", 0.3483, 0.7026, 0.304], ["O", 0.5731, 0.3044, 0.7631], ["O", 0.5361, 0.0318, 0.7897], ["O", 0.4881, 0.894, 0.3904], ["O", 0.2416, 0.1804, 0.3388], ["O", 0.3533, 0.3128, 0.4382], ["O", 0.2457, 0.904, 0.5109], ["O", 0.7236, 0.1153, 0.8707], ["O", 0.0598, 0.9747, 0.5136], ["Hf", 0.1972, 0.1066, 0.6999], ["O", 0.3702, 0.7989, 0.7104], ["O", 0.6425, 0.8446, 0.7642], ["O", 0.2052, 0.753, 0.4177], ["O", 0.366, 0.4112, 0.8331], ["O", 0.0908, 0.9203, 0.7323], ["O", 0.9185, 0.6239, 0.2281], ["O", 0.9923, 0.8806, 0.3881], ["Hf", 0.8238, 0.2643, 0.4883], ["Hf", 0.6063, 0.2814, 0.6865], ["Hf", 0.3038, 0.8169, 0.3489], ["O", 0.7873, 0.7425, 0.6805], ["O", 0.3392, 0.1825, 0.5325], ["Hf", 0.8176, 0.902, 0.7225], ["Hf", 0.7868, 0.7205, 0.3964], ["O", 0.5669, 0.2606, 0.8589], ["O", 0.4133, 0.8075, 0.6146], ["O", 0.3869, 0.0978, 0.6982], ["O", 0.8274, 0.2988, 0.409], ["O", 0.7726, 0.4265, 0.4805], ["O", 0.9682, 0.6948, 0.8304], ["Ta", 0.9235, 0.632, 0.3028], ["O", 0.656, 0.164, 0.5463], ["Hf", 0.3376, 0.6236, 0.6592], ["O", 0.9308, 0.2855, 0.643], ["O", 0.3769, 0.0251, 0.5921], ["Hf", 0.4063, 0.2598, 0.8123], ["Ta", 0.0424, 0.5927, 0.7973], ["Hf", 0.1771, 0.1697, 0.484], ["O", 0.1378, 0.5683, 0.6388], ["Hf", 0.4078, 0.8335, 0.7881], ["Hf", 0.7054, 0.2296, 0.8034], ["O", 0.0498, 0.1674, 0.4251], ["O", 0.4973, 0.3676, 0.6436], ["O", 0.0505, 0.6599, 0.4964], ["O", 0.5844, 0.3116, 0.3561], ["O", 0.5032, 0.1522, 0.447], ["O", 0.5984, 0.1114, 0.6477], ["O", 0.6317, 0.5287, 0.4164], ["O", 0.898, 0.9175, 0.7985], ["Hf", 0.0788, 0.898, 0.807], ["Hf", 0.3399, 0.3261, 0.586], ["O", 0.2203, 0.5763, 0.8065], ["Ta", 0.2716, 0.4444, 0.7764], ["O", 0.7674, 0.4811, 0.663], ["O", 0.0909, 0.359, 0.7432], ["O", 0.8976, 0.4144, 0.8177], ["Hf", 0.0785, 0.4019, 0.5787], ["Hf", 0.9892, 0.6185, 0.645], ["O", 0.3939, 0.5677, 0.7286], ["O", 0.7135, 0.8509, 0.3918], ["Hf", 0.1614, 0.9443, 0.5755], ["O", 0.0369, 0.4129, 0.4936], ["O", 0.2427, 0.0806, 0.83], ["Ta", 0.3824, 0.9416, 0.6564], ["O", 0.7463, 0.0676, 0.4613], ["O", 0.7696, 0.2717, 0.7247], ["O", 0.5893, 0.7316, 0.4829], ["O", 0.215, 0.0429, 0.4265], ["Hf", 0.1946, 0.6017, 0.4734], ["O", 0.7155, 0.5849, 0.5656], ["Ta", 0.759, 0.4132, 0.3898], ["Ta", 0.7468, 0.1018, 0.6025], ["O", 0.6779, 0.925, 0.5769], ["Hf", 0.7336, 0.9457, 0.8319], ["Ta", 0.8652, 0.5894, 0.526], ["O", 0.8395, 0.4394, 0.3186], ["H", 0.8382, 0.0082, 0.322], ["H", 0.4765, 0.0752, 0.3183], ["H", 0.9876, 0.6369, 0.2023], ["H", 0.4116, 0.6673, 0.3081], ["H", 0.5551, 0.2166, 0.8929], ["H", 0.486, 0.7894, 0.8886], ["H", 0.8076, 0.8016, 0.8928], ["H", 0.7847, 0.1659, 0.8997]]}, "definitions": "The barrier for holes is the channel's valence edge less the insulator's, and that for electrons is the insulator's conduction edge less the channel's. By our own rule, the glass's valence edge passes over one filled level for every 20 anions, which in oxides usually puts it 0.2 to 0.7 eV under the highest, and with nitrogen can put it further. Its conduction edge passes over up to as many empty levels that are spread over fewer than ten atoms.", "run_times": ["r²SCAN and HSE06 on the channel in our DFT code, 2 runs (3 to 12 atoms): 8 to 30 s each on 16 vCPUs (AMD EPYC, Intel Xeon).", "melt, quench and vibrations of the glass with PET-MAD, 6 runs (104 atoms): 1,465 to 3,469 s each on 4 vCPUs (AMD EPYC, Intel Xeon).", "r²SCAN relaxation of the glass in our DFT code, 6 runs (104 atoms): 164 to 480 s each on 16 vCPUs (AMD EPYC).", "levels of the glass in our DFT code, once with HSE06 and twice with dielectric-dependent PBE0, 6 runs (104 atoms): 425 to 805 s each on 16 vCPUs (AMD EPYC, Intel Xeon).", "melt and quench of the film with PET-MAD, 16 runs (119 atoms): 692 to 2,290 s each on 4 vCPUs (AMD EPYC, Intel Xeon).", "relaxation of the sheet on the film with PET-MAD and D3, 16 runs (155 atoms): 461 to 688 s each on 4 vCPUs (AMD EPYC).", "r²SCAN+rVV10 relaxation of the stack in our DFT code, 16 runs (155 atoms): 71 to 231 s each on 16 vCPUs (AMD EPYC, Intel Xeon)."]}